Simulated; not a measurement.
{"formula": "LaMgCrSnO6", "space_group": "Pc", "property": "band gap and magnetic moments under pressure", "method": {"name": "r²SCAN+U (U = 1 eV on Cr), from cells of slightly less and more volume with the shape and atoms relaxed, at 0 K", "program": "dft", "known_error": "In our tests of r²SCAN on nine mostly stiff crystals without moments, the gap's dE/d ln V was on average 1.0 eV from the measured one and its dE/dP 7 meV per GPa, though a soft crystal's error per GPa can be many times that, and those tests say nothing of a magnet's slopes."}, "notes": ["The slopes leave out spin–orbit coupling, which can change them.", "The remaining notes are on the crystal's structure and ground state.", "In our tests on oxides, the gap in r²SCAN with a U missed measured ones by 0.5 eV on average, and was about as often too wide as too narrow.", "r²SCAN+U can choose the wrong magnetic order, or give one to a crystal that really has none."], "caution": "The crystal's structure or ground state is in some doubt; see the notes after the results.", "structure": {"cell": {"a": 5.387, "b": 5.569, "c": 9.408, "beta": 124.41}, "sites": [["La", "2a", 0, 0.2139, 0], ["Mg", "2a", 0.4596, 0.3095, 0.5002], ["Cr", "2a", 0.2392, 0.2512, 0.7489], ["Sn", "2a", 0.7409, 0.2491, 0.2526], ["O", "2a", 0.0301, 0.4744, 0.8101], ["O", "2a", 0.1163, 0.0524, 0.3125], ["O", "2a", 0.3989, 0.4826, 0.187], ["O", "2a", 0.4849, 0.0584, 0.6874], ["O", "2a", 0.5736, 0.3038, 0.9952], ["O", "2a", 0.8531, 0.2242, 0.5032]], "relaxed_in": "r²SCAN+U (U = 1 eV on Cr)", "starting_structure": "a calculated one from the Alexandria database"}, "values": {"gap_slope_with_pressure_meV_per_GPa": 19.4, "gap_slope_with_log_volume_eV": -3.48, "least_direct_gap_slope_with_log_volume_eV": -3.48, "log_moment_slope_with_log_volume": 0.13, "hydrostatic_bulk_modulus_GPa": 179}, "ground_state": {"method": "r²SCAN+U", "program": "dft", "energy_above_hull_meV_per_atom": 136, "band_gap_eV": 2.73, "band_gap_with_spin_orbit_eV": 2.73, "magnetic_order": "ferromagnetic", "kind_of_order_is_decided_in_this_method": false}, "notes_on_the_results": {"notes": ["With 2% less and more volume (steps of 0.02 in ln V), and the shape and atoms relaxed, in the same magnetic order, the pressure changes by +3.74 and −3.43 GPa, which is a bulk modulus of 179 GPa. Each 1% of volume changes a by 0.31%, b by 0.29% and c by 0.37%, and the angles too.", "The r²SCAN+U gap changes by +70 meV when squeezed and by −69 meV when stretched, so dE/d ln V is −3.48 eV and dE/dP is 19.4 meV per GPa.", "The gap stays direct, so the least direct gap has nearly the same slope.", "The integral of the spin density's size, which is 0.32 μB per atom, changes by −0.25% when squeezed and by +0.28% when stretched, so d ln m/d ln V is 0.13. The net moment doesn't change.", "The remaining notes are on the crystal's structure and ground state.", "The magnetic order is undecided, since the lowest states are too close to rank with confidence.", "The gap depends on the order: in r²SCAN+U and on the same k-points, another state, with opposed spins and no net moment, has a gap that is 0.26 eV wider."]}, "run_times": {"this_property": ["r²SCAN+U relaxation in a fixed cell, 7 runs (20 atoms, 168 k-points, spin-polarised): from 32 s (1 step) to 94 s (5 steps) on 16 vCPUs (AMD EPYC), summing to 8.3 min.", "r²SCAN+U single point with band energies, 3 runs (20 atoms, 168 k-points, spin-polarised): from 33 s (bands at 46 k-points) to 38 s (bands at 66 k-points) on 16 vCPUs (AMD EPYC), summing to 1.8 min.", "Together these used 2.7 vCPU-hours."]}}